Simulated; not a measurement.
{"formula": "BaS", "space_group": "Fm-3m", "property": "relaxed structure and ground state", "method": {"name": "vdW-DF3-opt2", "program": "VASP 6.6.1", "in_general": "The crystal is relaxed with density functional theory in VASP, a plane-wave PAW code, using vdW-DF3-opt2, a nonlocal van der Waals functional, with spin. DFT starts from a learned potential's guess (PET-MAD or PET-OMat) where that lies near the starting structure, and from the starting structure too where the guess goes far. A few collinear magnetic orders are tried wherever a moment survives, and the relaxation keeps the starting symmetry unless such an order lowers it. All this is at 0 K, for perfectly ordered crystals, without zero-point energy, spin–orbit coupling or a Hubbard U. VASP gives the energies, forces and stresses, and our own optimiser moves the atoms and the cell, with the stress corrected for the finite cutoff."}, "structure": {"cell": {"a": 6.362}, "sites": [["Ba", "4a", 0, 0, 0], ["S", "4b", 0.5, 0.5, 0.5]], "relaxed_in": "vdW-DF3-opt2", "starting_structure": "a measured one from the Crystallography Open Database", "before_relaxation": {"space_group": "Fm-3m", "cell": {"a": 6.388}, "sites": [["Ba", "4a", 0, 0, 0], ["S", "4b", 0.5, 0.5, 0.5]]}}, "values": {"volume_Å3_per_atom": 32.19, "density_g_per_cm3": 4.37, "formation_energy_eV_per_atom": -2.239, "band_gap_eV": 2.08, "least_direct_gap_eV": 2.18, "magnetic_order": "none"}, "measured": ["Measured at an unlisted temperature: a = 6.388 Å (Wyckoff, Crystal Structures, volume 1, 1963; COD 9008600). The relaxed volume is 1.2% smaller."], "notes_on_the_results": {"notes": ["Relaxed BaS: space group Fm-3m, 2 atoms in the primitive cell, 32.19 Å³ per atom, 4.37 g/cm³", "Neighbours: Ba has 6 S at 3.18 Å [BaS₆ octahedron]. S has 6 Ba at 3.18 Å.", "Formation energy: −2.239 eV per atom, from bcc Ba (space group Im-3m) and orthorhombic S₈ (space group Fddd).", "Magnetism: no moments survive from a start with parallel spins.", "Band gap (vdW-DF3-opt2): 2.08 eV, indirect, from Γ to X. The least direct gap is 2.18 eV, at X."]}, "run_times": {"this_calculation": ["VASP, vdW-DF3-opt2 single point, 2 runs (2 atoms): 10 s (4×4×4 k-mesh, spin-polarised, light settings) and 20 s (7×7×7 k-mesh) on 16 vCPUs.", "The learned potential PET-OMat, finite-difference Hessian to precondition DFT's relaxation (2 atoms): 8 s on 4 vCPUs (AMD EPYC).", "VASP, vdW-DF3-opt2 relaxation (2 atoms, 4×4×4 k-mesh, 3 steps): 24 s on 16 vCPUs (AMD EPYC).", "VASP, vdW-DF3-opt2 single point with band energies (2 atoms, 5×5×5 k-mesh, bands at 66 k-points): 24 s on 16 vCPUs (AMD EPYC).", "Together these used 21 vCPU-minutes."]}}